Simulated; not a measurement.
{"formula": "CrZrF6", "space_group": "I4/mmm", "property": "Bader charges", "method": {"name": "r²SCAN+U (U = 1 eV on Cr), with Bader's analysis of the density", "program": "our DFT code", "known_error": "In our tests on over 100 crystals, our DFT code's and VASP's mean charges of an element differed by 0.01 e in the median, and by about 0.3 e at most, in perchlorates, where our DFT code's match a calculation with all the electrons."}, "notes": ["A Bader charge is not an oxidation state: in a salt it's usually smaller, and in an alloy it also counts how the atoms share the space.", "Our own script averages the atoms' charges, and gives any maximum of the density on a bond between two like atoms of a non-metal or metalloid to those atoms.", "The remaining notes are on the crystal's structure and ground state.", "In our tests on five chlorides and bromides, the gap in r²SCAN with a U was up to 1.5 eV too narrow. We have tested no fluoride, whose gap may be several eV too narrow.", "r²SCAN+U can choose the wrong magnetic order, or give one to a crystal that really has none.", "With a U, an order of the d orbitals can distort a crystal far more than it really does."], "caution": "The crystal's structure or ground state is in some doubt; see the notes after the results.", "values": {"mean_charges_e": {"Cr": 1.67, "Zr": 2.9, "F": -0.76}, "mean_basin_volumes_Å3": {"Cr": 10.5, "Zr": 9.9, "F": 16.8}}, "structure": {"cell": {"a": 5.701, "c": 8.592}, "sites": [["Cr", "2a", 0, 0, 0], ["Zr", "2b", 0, 0, 0.5], ["F", "4e", 0, 0, 0.2689], ["F", "8h", 0.2484, 0.2484, 0]], "relaxed_in": "r²SCAN+U (U = 1 eV on Cr)", "starting_structure": "a calculated one from the Materials Project"}, "ground_state": {"method": "r²SCAN+U", "program": "our DFT code", "energy_above_hull_meV_per_atom": 37, "magnetic_order": "antiferromagnetic"}, "notes_on_the_results": {"notes": ["The basins leave out 13% of the cell, where the density is under 0.001 electrons per bohr³.", "The remaining notes are on the crystal's structure and ground state.", "The crystal's relaxation began in space group Fm-3m with 8 atoms in the primitive cell, and didn't keep that symmetry.", "The lowest calculated mixture of competing phases rests on the fitted energy of Cr, with which that metal's compounds are usually off by 0.1 eV for each of its atoms, and seldom by over 0.3. Alloys and other metal-rich compounds of Cr are left out in r²SCAN+U, and one of them might lower the mixture."]}, "run_times": {"this_property": ["Our DFT code, r²SCAN+U single point with Bader charges (16 atoms, 256 k-points, spin-polarised): 32 s on 16 vCPUs (AMD EPYC)."]}}